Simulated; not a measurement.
{"formula": "La2FeAlO6", "space_group": "R-3", "property": "Raman spectrum", "method": {"name": "harmonic modes at Γ, from force constants by displacements in r²SCAN+U, and Raman tensors by perturbation theory in PBEsol, with Placzek's formula for a powder's areas at 532 nm and 300 K, off resonance", "program": "The DFT code, with our own scripts for the modes, their symmetries and their areas", "known_error": "In our tests on 11 magnets with a gap, ten of them with a U, half of 62 measured Raman lines were met within 1.2%, and nine in ten within 3.8%."}, "notes": ["Strongest means of largest area. Widths aren't calculated, and a narrow line may stand taller.", "At third order the DFT code takes a magnet only in a GGA without a U, whose gap is usually far too narrow, and the response may then be several times too large. So the lines' areas, the permittivity and any longitudinal frequency are unsettled, and nothing that rests on them counts as a value.", "Only a few kinds of bond are examined in naming a mode's motion, so it may also stretch others.", "The magnetic order has less symmetry than the atoms, and the modes are averaged over its domains, so any splitting that it causes is left out.", "Scattering by magnons is left out.", "The remaining notes are on the crystal's structure and ground state.", "In our tests on oxides, the gap in r²SCAN with a U missed measured ones by 0.5 eV on average, and was about as often too wide as too narrow.", "r²SCAN+U can choose the wrong magnetic order, or give one to a crystal that really has none."], "caution": "Some of these results are doubtful; see the notes after them.", "structure": {"cell": {"a": 5.491, "c": 13.294}, "sites": [["La", "6c", 0, 0, 0.2504], ["Fe", "3a", 0, 0, 0], ["Al", "3b", 0, 0, 0.5], ["O", "18f", 0.01, 0.4496, 0.2481]], "relaxed_in": "r²SCAN+U (U = 2.5 eV on Fe)", "starting_structure": "a calculated one, made by putting other elements into a structure from the Materials Project or the Crystallography Open Database and relaxing it with the learned potential PET-OMat"}, "values": {"lines_allowed_by_symmetry": 8, "strongest_line_cm-1": null, "strongest_line_percent_of_area": null, "strongest_line_efficiency_1e-9_per_cm_per_sr": null, "total_efficiency_1e-9_per_cm_per_sr": null, "lines": [{"frequency_cm-1": 36, "symmetry": "Eg", "area_percent_of_strongest": null, "kinetic_energy_and_motion": "O 88%"}, {"frequency_cm-1": 122, "symmetry": "Ag", "area_percent_of_strongest": null, "kinetic_energy_and_motion": "La 99%"}, {"frequency_cm-1": 161, "symmetry": "Eg", "area_percent_of_strongest": null, "kinetic_energy_and_motion": "La 88%"}, {"frequency_cm-1": 258, "symmetry": "Ag", "area_percent_of_strongest": null, "kinetic_energy_and_motion": "O 100%"}, {"frequency_cm-1": 413, "symmetry": "Ag", "area_percent_of_strongest": null, "kinetic_energy_and_motion": "O 99%"}, {"frequency_cm-1": 449, "symmetry": "Eg", "area_percent_of_strongest": null, "kinetic_energy_and_motion": "O 100%"}, {"frequency_cm-1": 462, "symmetry": "Eg", "area_percent_of_strongest": null, "kinetic_energy_and_motion": "O 100%"}, {"frequency_cm-1": 733, "symmetry": "Ag", "area_percent_of_strongest": null, "kinetic_energy_and_motion": "O 100%; stretches Fe–O and Al–O"}], "optical_modes_by_where_symmetry_allows_them": {"Raman": "4Ag + 4Eg", "infrared": "5Au + 5Eu"}, "mean_electronic_permittivity_in_PBEsol": null}, "ground_state": {"method": "r²SCAN+U", "program": "dft", "energy_above_hull_meV_per_atom": 21, "magnetic_order": "antiferromagnetic"}, "notes_on_the_results": {"notes": ["Its lines under 50 cm⁻¹ aren't counted among the strongest, in the shares or in the efficiencies. They lie close to the laser's own line, and their areas go nearly as the inverse square of an unsure frequency. As calculated, and in percent of the strongest line above 50 cm⁻¹, the area is 274 at 36 cm⁻¹.", "By the unsettled areas, the line of largest area above 50 cm⁻¹, at 462 cm⁻¹ and of symmetry Eg, has an efficiency of 961 × 10⁻⁹ per cm and steradian, and 36% of the area of all the lines above 50 cm⁻¹. Together, they have 2662 × 10⁻⁹ per cm and steradian.", "The line at 449 cm⁻¹ is 70% as strong as the strongest, so the calculation's error could make them change places.", "With a least direct gap of only 0.55 eV in PBEsol, the Raman strengths are rough, and in our test a gap of 1.2 eV gave ZnO the wrong strongest line. They grow fast as a gap narrows, so any error in the gap shows in them, and a laser of 2.33 eV that is near the real gap, or above it, gives other strengths, by resonance.", "A separate calculation of its harmonic spectrum, by frozen waves, found no imaginary mode at its own wavevectors."]}, "run_times": {"this_property": ["r²SCAN+U finite-difference Γ-point phonons with their ground state (20 atoms, 64 k-points, spin-polarised): 7.7 min on 16 vCPUs (Intel Xeon).", "PBEsol single point (20 atoms, 36 k-points, spin-polarised): 27 s on 4 vCPUs (Intel Xeon).", "PBEsol single point (20 atoms, 168 k-points, spin-polarised): 20 s on 16 vCPUs (Intel Xeon).", "PBEsol DFPT Raman tensors and χ⁽²⁾ with their ground state (20 atoms, 75 k-points, 144-point k-mesh for the field's response in a reduced basis, spin-polarised): 66 min on 16 vCPUs (Intel Xeon).", "PBEsol single point with band energies, 2 runs (20 atoms, 168 k-points, spin-polarised): 22 s (bands at 34 k-points) and 46 s (bands at 275 k-points) on 16 vCPUs (Intel Xeon).", "Together these used 20 vCPU-hours."]}}